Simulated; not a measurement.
{"film": "amorphous In–Sb oxide (In:Sb = 5:1)", "defect": "one added H", "series": "Added H atoms in amorphous In–Sb oxide (In:Sb = 5:1), from site to site", "method": "Plane-wave PAW DFT in our DFT code, at the one k-point (¼, ¼, ¼) and at the film's own fixed lattice. r²SCAN found the structures, with the middle of a smooth cutoff at 330 eV in the searches and then at 540 eV. HSE06, DD-PBE0 and HISS are single points at those structures, at 510 eV. DD-PBE0 has 1/ε∞ = 0.25 of exact exchange, by the film's calculated ε∞, and HISS is a double range-separated hybrid. An even number of electrons was relaxed without spin, and then tested for a lower magnetic state in r²SCAN, but in the hybrids only at saddles with a narrow gap. \"HSE06, relaxed\" is no single point, but has each structure converged again in HSE06. At each charge DFT relaxed starting structures about the site, and for a full shell that stayed there a learned potential proposed more. The lowest form at the site was taken, which needn't be the lowest in the cell. Where hops were searched, it then settled, step by step, into any lower minimum that it reaches with its electrons kept, either over less than 0.2 eV or, if that minimum is no hop away, by a way no higher than its lowest hop. Values are for the settled form unless they say otherwise. H was searched throughout one sphere, of radius 3.5 Å about an O, so its forms lie at different places. At +1 it's a hydroxyl. At −1 it was searched as H⁻ on metal, and separately as a hydroxyl beside two electrons that metals trap within 4.2 Å of the H, and a level takes the lower of those in each method unless it says otherwise. That second search mostly began by drawing two metals together as the O between them made way, or by making room for a lone pair on any Sn, Sb or Ge. It had no learned potential, hops or settling, so how fast its form arises is unknown, and charge 0 wasn't started from it. A formation energy has the Fermi level at the conduction edge, counts O from ½O₂ and H from ½H₂ at rest, and has Kumagai and Oba's correction for a charge's images. A level (q/q′) is the Fermi level at which those charges tie. Levels are counted from the same method's conduction edge in the perfect cell, with its atoms at rest, so a negative one is in the gap and a positive one in the band. That edge is at Γ, from a 2×2×2 mesh. Electrons that spread over more than a quarter of the atoms are the band's, and give no value. Atoms' shares and charges, lengths and harmonic wavenumbers are r²SCAN's. A free energy adds the ideal gas and three modes for each atom that comes or goes, and no other change in the film's vibrations or edges. To see whether the glass itself had relaxed, each full shell's form was undone, with any missing O put back in the best of up to 25 holes. A form one hop away wasn't, and may include such a gain. It's the end of one of the lowest few hops, and others may end lower. A metal counts as bonded to O and to H within 2.65 and 2.45 Å for In and 2.55 and 2.25 Å for Sb. A bond to O is broken or made if it passes that by 0.15 Å on both sides. Coordinates are in Å from the O, the vacant site, the H or the middle of two H.", "film's_making": "The film is modelled by 6 cubic and periodic cells of 160 atoms, with no surface and no hydrogen of their own. They're fully oxidised (In at +3, Sb at +5), so no cation dopes them, and they have no carriers. A learned potential cooled each from a melt, at 30 K/ps from 1,900 to 700 K, at no pressure. Its cations began mixed at random, and cells so small can't show whether they would separate. 4 more of this film's cells were dropped for an O–O bond. r²SCAN relaxed the cells to zero pressure, though a cube keeps a shear stress, mostly of 1 to 2 GPa, and aged them: it put a vacancy (neutral, and +2) or a proton at each O, or a hydride beside each metal atom, relaxed, undid that and relaxed again, and kept forms that were over 0.04 eV lower with no O–O or metal–metal bond. A wider search can still find lower ones. A sputtered or ALD film isn't made so, and its structure may differ.", "known_errors": "A random sample of defects was repeated, across some tens of amorphous oxides of In or Sn with various other cations. At the same structures, 34 r²SCAN levels differed in VASP by 0.03 eV, and 70 formation energies by 0.05 (root mean squares; 2 and 4% of the gap). From each method's conduction edge, 136 levels lay on average 0.53 eV higher in r²SCAN than in the RPA with G₀W₀'s edge, and 0.38 higher in HSE06 (20 and 14% of G₀W₀'s gap). DD-PBE0's and HISS's differed from the RPA's by 2 and 4% of it (root mean squares), though their gaps are 19 and 23% wider. None of those was a one-electron level, or that of a hydroxyl's own search. At 16 sites in ten oxides with other cations than In, Ga and Zn, about 50% more starts were added to r²SCAN's search for a hydroxyl at −1. Fourteen kept their energy within 0.05 eV. One came out 0.09 eV higher, and one 0.74 lower, which lowers its level by about a third of r²SCAN's gap. The following tests are of the same methods in amorphous In–Ga–Zn oxides. At 34 sites r²SCAN's search was repeated with twice the effort and another seed. Of their 60 forms, 49 kept their energy within 0.05 eV. Seven came out lower, by up to 0.4 eV (about 30% of r²SCAN's gap), and four higher, by up to 0.75. Forms in five compositions were relaxed again in cells eight times as large, in r²SCAN at the lower cutoff and with no new search. Some bare vacancies then gave their electrons to the band, and fell by 0.4 to 1.5 eV (30% of r²SCAN's gap or more), so the small cell can hold forms that a film wouldn't. They were all three neutral ones whose filled level lay within 0.3 eV of the conduction edge, three of 13 from there to 0.7, and seven of nine at +1 within 0.6, but none of 13 deeper forms. With electrons kept at the defect, 39 levels moved by 0.05 eV (root mean square; 4% of that gap), and 81 formation energies by 0.06, but 20 others, in which more than five atoms move over 0.5 Å, by 0.18 (15%). Those tests were made before the hydroxyl was searched at −1. With about twice the starts its energy stayed within 0.05 eV at 17 of 24 sites, fell at six, by up to 0.3 eV (about 25% of r²SCAN's gap), and rose at one, by 0.4. A site then also starts from the whole cell's other minima, which lowered about one in eight, by a median of 0.3 eV and up to 1.2. Others may be missed by as much. In cells eight times as large, 20 forms with two electrons trapped beside one H were relaxed again too. Five of the nine whose filled level lay over r²SCAN's conduction edge or within 0.3 eV of it gave them to the band, but none of 11 deeper ones. With their electrons kept, their levels moved by 0.05 eV (root mean square; 3% of r²SCAN's gap). With the hydroxyl, 13 r²SCAN levels differed in VASP by 0.02 eV (2% of the gap), and 11 lay on average 0.57 eV over the RPA's, HSE06's 0.36 over, DD-PBE0's 0.04 under and HISS's 0.06 over (19, 12, 1 and 2% of G₀W₀'s gap). The correction for images puts its whole charge at the H, which by a model of two point charges lowers its level by about 0.02 eV.", "lab_check": "Nothing that this method gives for defects in this film has been checked against measurements. Against six measured amorphous oxides with Sn or Mg, HSE06's gaps were on average 31% too narrow, and HISS's and DD-PBE0's 12 and 15% off (root mean squares). What follows is of the same method in oxides of In, Ga and Zn alone. We found no measured thermodynamic level or formation energy of this defect in an amorphous film, so those and their trends with composition are unchecked. r²SCAN and HSE06 make H a shallow donor in crystalline ZnO, In₂O₃ and β-Ga₂O₃, as H or muonium is observed to be, while DD-PBE0 and HISS put its (+1/−1) level 0.3 eV under β-Ga₂O₃'s conduction edge. In dense amorphous InGaZnO₄ each method makes the lowest H⁺ stabler than the lowest H⁻ up to the conduction edge, in all eight cells, and in HSE06 no neutral atom was stable at any of 58 sites, as measured carriers and muons imply. A hydroxyl beside two trapped electrons, which was searched after that check, is stabler than the cell's lowest H⁺ at the edge in one of them in DD-PBE0 and HISS, and in none in r²SCAN or HSE06. With no bar set, H⁻'s filled level there (at the 50 or so sites where it stood out from the valence band) was on average 27% shallower in HSE06 than a measured state that grows with H but may be OH's, and 3 to 6% deeper in HISS and DD-PBE0. Five of hydrogen's harmonic wavenumbers in crystalline ZnO and In₂O₃ were 5.3% from measured ones in r²SCAN (root mean square, with the stretches' anharmonicity taken out), which just misses our bar of 5%. HSE06's gap of amorphous InGaZnO₄ is 21% under measured ones, and DD-PBE0's and HISS's are 8 to 9% over.", "cell": {"atoms": "In50 Sb10 O100", "side_Å": 12.94, "film's_density_g/cm³": 6.74}, "site": "cell 6, site 68, an O that was chosen at random, apart from its cell's others", "cell's_gap_eV": {"r²SCAN": 0.94, "HSE06": 1.86, "DD-PBE0": 2.54, "HISS": 2.7, "HSE06, relaxed": 1.96}, "calculated_static_permittivity_in_the_correction": 16.4, "charges": [{"charge": "+1", "starting_structures": "57, of which 5 went to another place or bonding", "hydrogen_is": "a hydroxyl", "hydrogen": [{"nearest_O_Å": 0.971, "next_O_Å": 2.39, "between_those_O_Å": 2.84, "nearest_O's_metals": "In at 2.19 Å (5 O), In at 2.26 Å (5 O), In at 2.27 Å (6 O)", "Bader_charge_e": 0.57}], "from_the_chosen_site_Å": 3.1, "film's_change": {"furthest_move": "In by 0.17 Å"}, "atoms_within_3.5_Å_xyz": "H 0.00 0.00 0.00; O 0.16 0.22 -0.93; O -1.94 -1.39 0.08; In 1.13 2.18 -0.82; In -1.70 -0.70 -1.83; O 1.55 -2.04 0.42; O -0.83 -0.51 2.44; In 1.98 -1.05 -1.43; O 1.98 0.38 1.84; In -0.57 -2.43 1.17; O 0.28 2.71 1.11; In 0.25 1.28 2.73; O 2.84 0.93 -0.82; In -2.86 -0.15 1.46; O -2.51 1.26 -1.80", "H's_wavenumbers_cm⁻¹": [3666, 930, 675], "formation_energy_eV": {"r²SCAN": -1.24, "HSE06": -1.08, "DD-PBE0": -0.78, "HISS": -0.73, "HSE06, relaxed": -1.02}, "of_which_the_images'_correction_in_r²SCAN_eV": 0.11, "to_add_for_a_free_energy_eV": {"for its H, against 0.05 bar of H₂": {"250 °C": 0.56}}}, {"charge": "0", "searched_without": "any start from the hydroxyl beside trapped electrons, which with one electron may be a form too, and the lowest", "starting_structures": "2, of which 2 gave electrons to the conduction band", "no_form": "r²SCAN found none here, and the hybrids weren't tried."}, {"charge": "−1", "searched_as": "H⁻ on metal", "starting_structures": "45, of which 3 went to another place or bonding and 14 gave electrons to the conduction band", "hydrogen_is": "H on metal", "hydrogen": [{"nearest_O_Å": 2.285, "its_metals": "In at 1.85 Å (5 O), In at 1.88 Å (5 O)", "Bader_charge_e": -0.43}], "from_the_chosen_site_Å": 2.54, "film's_change": {"furthest_move": "O by 0.27 Å"}, "atoms_within_3.5_Å_xyz": "H 0.00 0.00 0.00; In 1.06 -0.34 1.48; In -0.34 -1.45 -1.15; O -0.48 1.92 -1.14; O 1.23 -0.42 -2.20; O 0.21 -2.50 0.76; O -0.86 -0.36 2.46; O 1.25 1.80 1.48; O -2.22 -1.89 -0.32; Sb 0.07 2.97 0.46; O 2.76 -1.33 0.89; O -1.80 -0.64 -2.58; O -1.70 2.50 1.23; In 1.19 1.71 -2.55; In -1.78 -2.32 1.80", "H's_wavenumbers_cm⁻¹": [1528, 1196, 611], "highest_filled_Kohn–Sham_level_with_over_8%_on_H,_where_near_or_over_the_valence_edge_eV": {"r²SCAN": -0.7, "HSE06": -1.47, "DD-PBE0": -2.16, "HISS": -2.26, "HSE06, relaxed": -1.53}, "formation_energy_eV": {"r²SCAN": 1.69, "HSE06": 1.58, "DD-PBE0": 1.26, "HISS": 1.16, "HSE06, relaxed": 1.55}, "of_which_the_images'_correction_in_r²SCAN_eV": 0.09, "to_add_for_a_free_energy_eV": {"for its H, against 0.05 bar of H₂": {"100 °C": 0.32}}}, {"charge": "−1", "searched_as": "a hydroxyl beside two trapped electrons", "starting_structures": "98, of which 11 went to another place or bonding, 60 gave electrons to the conduction band and 5 trapped their charge elsewhere in the film", "hydrogen_is": "a hydroxyl", "hydrogen": [{"nearest_O_Å": 0.98, "next_O_Å": 1.81, "between_those_O_Å": 2.79, "nearest_O's_metals": "In at 2.12 Å (6 O), In at 2.28 Å (7 O)", "Bader_charge_e": 0.59}], "trapped_electrons": {"of_the_highest_filled_level": "Sb with 4 O has 20% (and gains 0.86 e)"}, "from_the_chosen_site_Å": 3.0, "film's_change": {"furthest_move": "O by 1.91 Å", "move_over_0.5_Å": "6 O and 3 In", "bonds_broken": "7 In–O and 1 Sb–O", "bonds_made": "7 In–O"}, "atoms_within_3.5_Å_xyz": "H 0.00 0.00 0.00; O -0.29 0.35 -0.87; O 0.73 -0.45 1.59; In -2.37 0.71 -0.70; In 0.79 2.35 -0.82; In 0.41 -2.45 1.06; O 2.50 0.82 -0.79; O -0.75 -2.65 -0.75; O 1.30 2.44 1.25; O -2.81 -0.38 1.10; O -1.35 2.73 -0.18; In 2.66 0.49 1.44", "H's_wavenumbers_cm⁻¹": [3427, 1002, 833], "trapped_electrons'_Kohn–Sham_level_eV": {"r²SCAN": 0.24, "HSE06": -0.18, "DD-PBE0": -0.82, "HISS": -0.59}, "formation_energy_eV": {"r²SCAN": 0.9, "HSE06": 0.85, "DD-PBE0": 0.55, "HISS": 0.71}, "of_which_the_images'_correction_in_r²SCAN_eV": 0.1, "relaxed_at_+1,_in_r²SCAN_at_the_lower_cutoff": {"over_the_form_given_at_+1_eV": 1.27, "film's_furthest_atom_from_its_first_place_Å": 1.95}}], "level_(+1/−1)_from_the_conduction_edge_eV": {"r²SCAN": 1.07, "HSE06": 0.97, "DD-PBE0": 0.66, "HISS": 0.72}, "that_level_with_each_form_at_−1_eV": {"searched as H⁻ on metal": {"r²SCAN": 1.46, "HSE06": 1.33, "DD-PBE0": 1.02, "HISS": 0.95, "HSE06, relaxed": 1.28}, "searched as a hydroxyl beside two trapped electrons": {"r²SCAN": 1.07, "HSE06": 0.97, "DD-PBE0": 0.66, "HISS": 0.72}}, "stable_charge_at_the_conduction_edge,_before_any_hop": {"r²SCAN": "+1", "HSE06": "+1", "DD-PBE0": "+1", "HISS": "+1"}, "those_methods_agree_on_it": true, "repeats": [{"method": "Exact exchange with RPA correlation in our DFT code, on r²SCAN's orbitals, with a screening cutoff of 200 eV and at the same k-point and structures. The program warns of so coarse a mesh, but in one InGaZnO₄ cell a 2×2×2 one moved a level and two barriers by under 0.01 eV (about 1% of a barrier). The gap and the edge are G₀W₀'s, on r²SCAN, with a 2×2×2 mesh and a screening cutoff of 100 eV, and the images' correction is r²SCAN's.", "cell's_gap_eV": 2.06, "level_(+1/−1)_with_the_first_form_at_−1,_from_the_conduction_edge_eV": 0.91}], "notes": ["In the second form at −1, in r²SCAN and HSE06, the highest filled level lies over the conduction edge or within 0.3 eV of it, so in a larger cell the band may take its electrons.", "In the second form at −1, relaxing in HSE06 led to another structure, with a move of 1.0 Å, so that has no value.", "In the second form at −1, a start whose charge was trapped further off, and so doesn't count as this defect's, lay 0.6 eV lower in the search.", "In the second form at −1, the film doesn't go back once the defect is undone, but in r²SCAN stays 1.94 eV over where it began."], "note_on_the_runs": "A run of rough relaxations has up to four, with the time of all and the steps of the longest.", "run_times": ["rough r²SCAN relaxations of a search, in our DFT code, 60 runs (160 to 161 atoms): 80 to 2,855 s each on 4 vCPUs (AMD EPYC, Intel Xeon).", "relaxations with a learned potential, and not DFT, 2 runs (161 atoms): 4 s each on one shared H100.", "r²SCAN relaxation and single point, in our DFT code, 5 runs (160 to 161 atoms): 137 to 599 s each on 8 vCPUs (AMD EPYC, Intel Xeon).", "single points in HSE06, DD-PBE0, HISS, with the search for lower states, in our DFT code, 4 runs (160 to 161 atoms): 696 to 1,272 s each on 16 vCPUs (AMD EPYC, Intel Xeon).", "HSE06 relaxation and single point, in our DFT code, 4 runs (160 to 161 atoms): 379 to 723 s each on 16 vCPUs (AMD EPYC, Intel Xeon).", "r²SCAN force constants by finite differences, in our DFT code, 3 runs (161 atoms): 249 to 744 s each on 8 vCPUs (AMD EPYC, Intel Xeon).", "the molecule H₂ in each method, in our DFT code (2 atoms): 65 s on one H200.", "single point with r²SCAN, then GW, in our DFT code (160 atoms): 47 s on one H100.", "single point with r²SCAN, then the RPA, in our DFT code, 2 runs (161 atoms): 95 to 96 s each on one H100.", "single points in r²SCAN, HSE06, DD-PBE0, HISS, with the search for lower states, in our DFT code (160 atoms): 2,874 s on 32 vCPUs (AMD EPYC).", "single points in HSE06, with the search for lower states, in our DFT code (160 atoms): 43 s on one H100."]}